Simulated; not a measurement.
{"formula": "Y5PtGa2", "space_group": "Pbam", "property": "optical response and colour of a metal", "method": {"name": "r²SCAN", "program": "dft", "known_error": "In our tests on 21 metals, its reflectance near 633 nm missed the measured one by 4 percentage points in the median, but by 19 to 28 in copper, TiN and AuAl₂, and in an earlier test by 38 in VN."}, "notes": ["The spectrum is that of independent particles, without local fields or spin–orbit coupling. The free electrons' damping isn't calculated, but taken as 0.1 eV. The transitions between bands are smeared by 0.1 eV, and their lifetimes, which would smooth peaks and dips, are left out.", "A reflectance is a flat surface's at normal incidence, and the colour is that of its mirror reflection in daylight. They and ε are means over polarisations. The film is free-standing and has that mean ε, and the sunlight is AM1.5G. The sphere is far smaller than the wavelength, and a value for a range is a mean over photon energy.", "The lowest plasmon is taken as the first energy at which ε₁ rises through zero with an ε₂ under 2, or under 5 if that zero is sharp. The strongest peak of energy loss can lie far higher. Over 8 eV ε₁ often grazes zero, so the plasmon can be many eV wide, and another zero could have counted. Its energy hasn't been tested against measurement."], "structure": {"cell": {"a": 7.336, "b": 12.278, "c": 4.557}, "sites": [["Y", "2a", 0, 0, 0], ["Y", "4g", 0.1572, 0.2873, 0], ["Y", "4h", 0.183, 0.5814, 0.5], ["Pt", "2c", 0, 0.5, 0], ["Ga", "4h", 0.067, 0.8326, 0.5]], "relaxed_in": "r²SCAN", "starting_structure": "a guess, made by putting other elements into a known structure and scaling its cell"}, "values": {"unscreened_plasma_energy_of_free_electrons_eV": 1.98, "least_unscreened_plasma_energy_over_polarisations_eV": 1.31, "polarisation_of_plasmon_and_onset": "along a", "lowest_plasmon_eV": 12.91, "interband_onset_eV": null, "reflectance_percent": {"450 nm": 46, "550 nm": 54, "633 nm": 55, "650 nm": 55}, "permittivity_at_633_nm": {"ε1": -2.8, "ε2": 18}, "interband_ε2": {"0.5 eV": 51, "0.75 eV": 41, "1 eV": 35, "1.25 eV": 29, "1.5 eV": 22, "2 eV": 18, "3 eV": 8.6, "5 eV": 7.4}, "plasmonic_quality_−ε1/ε2_at_633_nm": 0.16, "colour_CIELAB": {"L*": 78, "a*": 0, "b*": 7, "C*": 7}, "sunlight_absorbed_by_an_opaque_piece_percent": 45, "daylight_through_a_10_nm_film_percent": 30, "width_of_hyperbolic_range_eV": 0.0, "absorption_of_a_small_sphere_in_water_um2_per_um3": {"400 to 700 nm": 22, "700 to 1350 nm": 5.8}, "mean_interband_ε2_from_800_to_2500_nm": 34}, "ground_state": {"method": "r²SCAN", "program": "dft", "energy_above_hull_meV_per_atom": 50, "magnetic_order": "none"}, "notes_on_the_results": {"notes": ["The free electrons' plasma energy is 1.98 eV (2.5 along a, 1.3 along b and 2.0 along c). The plasmon is given for light polarised along a, where the crystal conducts best. That polarisation's ε₁ first rises through zero at 1.57 eV, but with an ε₂ of 19 that is too damped to count as a plasmon. The lowest zero that is sharp, or has little loss, is the plasmon at 12.91 eV.", "For light polarised along a, the ε₂ of the transitions between bands is already over 1 at 0.3 eV, the lowest energy that is looked at, so no onset is given. A clear window, in which it stays under 1 just above the plasmon, is looked for only where the plasmon lies under 5 eV.", "At 633 nm, depending on the polarisation, it reflects 56% along a, 59% along b and 51% along c, a contrast of 9 points by the unrounded values.", "The absorption of a small sphere of it in water has no strong, clear peak between 0.5 and 5 eV, but rises to 62 μm² per μm³ by 5 eV. The sphere's plasmon needs ε₁ near −3.5 and a small ε₂.", "From 2.16 eV to 5.23 eV, ε₁ is negative for one polarisation and positive for another, and that is the widest of several such stretches. But to count as hyperbolic it has to be larger in size than ε₂ in both, and no such range is 0.05 eV wide. Within that stretch it comes nearest at 3.50 eV, where ε is −1.9 + 6.7i along a, 1.9 + 6.3i along b and 1.9 + 8.3i along c."]}, "run_times": {"this_property": ["r²SCAN single point with independent-particle optics (16 atoms, 144 k-points, 72-point k-mesh for the optics, 274 bands, k·p interpolation between the k-points): 5.0 min on 4 vCPUs (Intel Xeon)."]}}